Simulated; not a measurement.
{"formula": "Ba2MgGa2P4", "space_group": "C2/m", "property": "point defect", "of": {"defect": "C on P's site", "site": ["P", "4i", 0.214, 0, 0.1839]}, "method": {"name": "HSE06 supercell at one k-point, with the atoms held where r²SCAN left them after a search in PBEsol, and corrected for its size", "program": "VASP 6.6.1, with our DFT code for the band gap and the permittivities, and pydefect 0.10.1 for the correction"}, "notes": ["Only the nearest neighbours are listed, so longer bonds may be left out."], "values": {"host_band_gap_eV": 0.91, "stable_charges": [1, -1], "transition_levels": [{"charges": "+1/-1", "above_valence_band_eV": 0.54, "below_conduction_band_eV": 0.37}]}, "structure": {"cell": {"a": 15.57, "b": 3.944, "c": 7.37, "beta": 108.85}, "sites": [["Ba", "4i", 0.1223, 0, 0.5443], ["Mg", "2a", 0, 0, 0], ["Ga", "4i", 0.3335, 0, 0.0152], ["P", "4i", 0.214, 0, 0.1839], ["P", "4i", 0.4794, 0, 0.2307]], "relaxed_in": "r²SCAN", "starting_structure": "a calculated one from the Alexandria database"}, "ground_state": {"method": "r²SCAN", "program": "our DFT code", "energy_above_hull_meV_per_atom": 72, "magnetic_order": "none"}, "notes_on_the_results": {"notes": ["Charges from +1 to −1 were calculated, in a supercell of 54 atoms whose images lie 10.6 Å apart. There, at one mean-value k-point, away from Γ, VASP relaxed ten defect structures with PBEsol, and then, with r²SCAN, the best at each charge that the defect held. A relaxation stops, often at its first step in the second functional, once it is predicted to gain under 4 meV more in the first or 8 meV in the second, and that gain is counted. One that runs out of steps may have up to 50 meV left. The size correction (after Kumagai and Oba) uses a static permittivity of 18 to 36 by axis. Of two sites it is on the one that is lowest at a charge of −1, by 0.92 eV in PBEsol. Its other charges were started only there, and on another site its levels may differ.", "VASP then ran HSE06 on two of the defect's structures and on the perfect cell, with the atoms held. Those are the states that were stable in r²SCAN or might become so, and the hybrid hasn't tested any other charge. The valence-band top is the perfect cell's highest level, moved by r²SCAN's step from its k-point to the true top, and the gap of 0.9 eV is HSE06's by our DFT code.", "As the Fermi level rises through the gap, the defect's charge goes from +1 to −1. (+1/−1) lies 0.54 eV above the valence-band top and 0.37 eV below the conduction-band bottom. It takes more than one electron at once (negative U), and there the charge 0 lies 0.36 eV higher by a hydrogen-like estimate.", "Counting from the valence-band top, the study from r²SCAN's energies, in the same gap, has (+1/−1) at 0.53 eV.", "At a charge of −1, it has 3 Ga at 2.04 to 2.12 Å and 3 Ba at 3.16 to 3.28 Å, where P had 3 Ga at 2.43 to 2.55 Å, 1 Mg at 3.17 Å and 3 Ba at 3.33 to 3.40 Å (of which 1 Mg is now 3.65 Å away). At a charge of +1, it has 3 Ga at 2.04 to 2.11 Å and 3 Ba at 3.10 to 3.47 Å, where P had 3 Ga at 2.43 to 2.55 Å, 1 Mg at 3.17 Å and 3 Ba at 3.33 to 3.40 Å (of which 1 Mg is now 3.74 Å away), and lies 0.4 Å off the site, and two P have formed a bond of 2.32 Å.", "The remaining notes are on the crystal's structure and ground state.", "At its size, the gap in r²SCAN is typically 20 to 40% too narrow, by our tests, and can be under half the real one."], "on_the_method": {"known_error": "Only two deep acceptors' levels were checked, which were 0.06 and 0.13 eV deeper than measured."}}, "run_times": {"this_property": ["Our DFT code, r²SCAN single point (9 atoms, 48 k-points): 11 s on 4 vCPUs (AMD EPYC).", "Our DFT code, HSE06 single point with band energies (9 atoms, 80 k-points, bands at 5 k-points): 2.4 min on 16 vCPUs (AMD EPYC).", "Our DFT code, r²SCAN single point with band energies (9 atoms, 96 k-points, bands at 4 k-points): 13 s on 4 vCPUs (AMD EPYC).", "Our DFT code, r²SCAN DFPT Γ-point phonons, permittivity and Born charges with their ground state (9 atoms, 135 k-points, 450-point k-mesh for the density and further k-points of its own for the field's response): 72 s on 16 vCPUs (AMD EPYC).", "pydefect, finite-size charge corrections, 11 runs: 2 to 3 s each on 4 vCPUs (AMD EPYC), summing to 24 s.", "Its runs, timed or not, include those on the perfect crystal, and the semilocal search for the defect's structures."]}}